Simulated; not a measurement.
{"formula": "CsLiTlCl3", "space_group": "P2_1/m", "property": "Bader charges", "method": {"name": "r²SCAN+rVV10, with Bader's analysis of the density", "program": "our DFT code", "known_error": "In our tests on over 100 crystals, our DFT code's and VASP's mean charges of an element differed by 0.01 e in the median, and by about 0.3 e at most, in perchlorates, where our DFT code's match a calculation with all the electrons."}, "notes": ["Sites are numbered by element in the order of the structure's list, and are given only where an element's atoms differ by 0.05 e or more.", "A Bader charge is not an oxidation state: in a salt it's usually smaller, and in an alloy it also counts how the atoms share the space.", "Our own script averages the atoms' charges, and gives any maximum of the density on a bond between two like atoms of a non-metal or metalloid to those atoms.", "The values leave out spin–orbit coupling.", "The remaining notes are on the crystal's structure and ground state.", "Without spin–orbit coupling, the gap in r²SCAN+rVV10 of a halide of Tl or Pb is typically about 10% too narrow.", "With spin–orbit coupling a gap in r²SCAN+rVV10 is usually too narrow, so it needn't be nearer the real one than the gap without."], "structure": {"cell": {"a": 9.599, "b": 4.249, "c": 10.018, "beta": 98.19}, "sites": [["Cs", "2e", 0.1976, 0.25, 0.1578], ["Li", "2e", 0.596, 0.25, 0.0898], ["Tl", "2e", 0.178, 0.25, 0.6326], ["Cl", "2e", 0.5035, 0.25, 0.8548], ["Cl", "2e", 0.8377, 0.25, 0.1219], ["Cl", "2e", 0.868, 0.25, 0.5963]], "relaxed_in": "r²SCAN+rVV10", "starting_structure": "a calculated one from the Alexandria database"}, "values": {"mean_charges_e": {"Cs": 0.86, "Li": 0.9, "Tl": 0.72, "Cl": -0.83}, "charges_of_unlike_sites_e": {"Cl1": -0.89, "Cl2": -0.84, "Cl3": -0.75}, "mean_basin_volumes_Å3": {"Cs": 37.4, "Li": 3.7, "Tl": 32.9, "Cl": 35.4}}, "ground_state": {"method": "r²SCAN+rVV10", "program": "our DFT code", "energy_above_hull_meV_per_atom": 53, "magnetic_order": "none"}, "notes_on_the_results": {"notes": ["The basins leave out 11% of the cell, where the density is under 0.001 electrons per bohr³."]}, "run_times": {"this_property": ["Our DFT code, r²SCAN+rVV10 single point with Bader charges (12 atoms, 100 k-points): 7 s on 16 vCPUs (AMD EPYC)."]}}